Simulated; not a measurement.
{"formula": "Sr2SbAs2", "space_group": "P4/mbm", "property": "relaxed structure and formation energy", "method": {"name": "r²SCAN+rVV10", "program": "dft"}, "notes": ["A learned potential took the relaxation's first steps, and DFT finished it. No distortion of lower symmetry was looked for, except any that an order of spins or orbitals brings, so the crystal may be unstable against one.", "The values with spin–orbit coupling rest on a further run, with no atom moved. All the others leave it out.", "The hull is built from a list of measured and predicted phases of these elements, in the same method. Most of those were relaxed by a learned potential and then loosely by DFT, which in a few left the potential's cell as it was.", "The states at the Fermi level are averaged over about 0.1 eV.", "The formation energy is relative to fcc Sr (ferromagnetic in r²SCAN+rVV10, unlike the real metal; the moments lower that metal by about 8 meV per Sr atom), rhombohedral Sb and grey As.", "Our list of phases has no other structure of this formula, so none was compared."], "values": {"formation_energy_eV_per_atom": -0.953, "energy_above_hull_meV_per_atom": 107, "cohesive_energy_eV_per_atom": 3.51, "band_gap_eV": 0.0, "states_at_fermi_level_per_eV_per_atom": 0.56, "unenhanced_sommerfeld_coefficient_mJ_per_K2_per_mol_of_atoms": 1.33, "density_g_per_cm3": 5.39, "volume_Å3_per_atom": 27.54, "magnetic_order": "none", "formation_energy_with_spin_orbit_eV_per_atom": -0.953, "band_gap_with_spin_orbit_eV": 0.0, "states_at_fermi_level_with_spin_orbit_per_eV_per_atom": 0.57, "dimensions_of_bonding": 3, "is_polar": false, "nearest_neighbours_Å": {"Sb–As": 3.01, "Sr–As": 3.05}, "neighbours": {"Sr": "6 As (2 at 3.05 and 4 at 3.28 Å), 1 Sr at 3.43 Å and 4 Sb at 3.72 Å [distorted SrAs₆ trigonal prism]", "Sb": "4 As at 3.01 Å and 8 Sr at 3.72 Å", "As": "2 Sb at 3.01 Å and 6 Sr (2 at 3.05 and 4 at 3.28 Å)"}, "lowest_mixture_of_other_formulas": [{"formula": "Sr3As4", "space_group": "Fdd2", "share_of_atoms": 0.7, "formation_energy_eV_per_atom": -1.163, "structure_is_from": "the Materials Project"}, {"formula": "SrSb2", "space_group": "P2_1/m", "share_of_atoms": 0.3, "formation_energy_eV_per_atom": -0.818, "structure_is_from": "the Materials Project"}], "energy_above_that_mixture_meV_per_atom": 107}, "structure": {"cell": {"a": 7.994, "c": 4.309}, "sites": [["Sr", "4g", 0.1518, 0.6518, 0], ["Sb", "2b", 0, 0, 0.5], ["As", "4h", 0.3423, 0.8423, 0.5]], "relaxed_in": "r²SCAN+rVV10", "before_relaxation": {"source": "a calculated one from the Alexandria database", "space_group": "P4/mbm", "cell": {"a": 8.078, "c": 4.356}, "sites": [["Sr", "4g", 0.1539, 0.6539, 0], ["Sb", "2b", 0, 0, 0.5], ["As", "4h", 0.3439, 0.8439, 0.5]]}}, "notes_on_the_results": {"notes": ["Through its 6 As, Sr shares faces with 3 Sr, edges with 6 Sr and 4 Sb, and corners with 8 Sr (Sr–As–Sr 148°) and 4 Sb. Through its 4 As, Sb shares edges with 8 Sr, and corners with 8 Sr and 4 Sb (Sb–As–Sb 139°).", "No lower state came from starting with parallel or opposed spins. The first, coarse run had moments, which died in the relaxation."], "on_the_method": {"known_error": "On compounds with a large volume per atom in our tests, it missed measured formation enthalpies by 0.06 eV per atom and volumes by 1.7% on average. Its competing phases and elements may have used any of our builds. Put on one zero, their energies agreed within 0.13 meV per atom in nine of ten, but about one magnetic run in fifty ended in another state."}}, "run_times": {"relaxation_and_ground_state": ["The learned potential PET-MAD, first guess at the structure, which DFT may not use (10 atoms): 13 s on 4 vCPUs (AMD EPYC).", "r²SCAN+rVV10 single point, 5 runs (10 atoms): from 8 s (128 k-points, light settings) to 19 s (350 k-points) on 4 vCPUs (AMD EPYC), summing to 67 s.", "r²SCAN+rVV10 single point, 5 runs (spin-polarised, light settings): from 10 s to 15 s (both of those: 20 atoms, 64 k-points) on 16 vCPUs (AMD EPYC), summing to 61 s.", "r²SCAN+rVV10 relaxation, 2 runs (10 atoms, 160 k-points, spin-polarised, 6 steps): 16 to 18 s each on 16 vCPUs (AMD EPYC).", "r²SCAN+rVV10 single point with band energies (10 atoms, 160 k-points, bands at 90 k-points): 12 s on 16 vCPUs (AMD EPYC).", "r²SCAN+rVV10 single point with density of states (10 atoms, 64 k-points, 512-point k-mesh for the density of states): 8 s on 16 vCPUs (AMD EPYC).", "r²SCAN+rVV10+SOC single point with density of states (10 atoms, 64 k-points, 512-point k-mesh for the density of states): 19 s on 16 vCPUs (AMD EPYC).", "Together these used 41 vCPU-minutes."]}}